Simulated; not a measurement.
{"material": "amorphous SiO₂/largely crystalline HfO₂ with an oxide layer of 75% Li and 25% Ba", "family": "dipole layers between amorphous silica and largely crystalline hafnia", "design": {"dopant": "Li", "codopant": "Ba", "share": 25}, "added_cations_1e14_per_cm2": {"Ba": 1.81, "Li": 5.44}, "method": "Learned potentials made this structure. NEP89 quenched the two films, and PET-MAD relaxed them, and then, with every mass set to 25 u, melted the middle of the stack at 5000 K, held it at 3200 K for 4.5 ps, cooled it to 1400 K in 9 ps and then to 100 K, and relaxed it. r²SCAN in our DFT code at 500 eV (PAW, Γ point, dipole correction) then relaxed it for up to 12 steps, towards 0.12 eV/Å. Atoms tagged 0 stayed where the potentials put them, and those tagged 2 moved as one body. The undoped stacks' and crystalline oxides' values were calculated beforehand in our DFT code, with the same PAW files. A threshold shift is the vacuum step of a blank, which is the same stack with a layer of HfO₂, less this stack's.", "check_against_measurements": {"summary": "This method missed its check against measured shifts twice. At first, against the stack with no layer, only three of La, Al, Y, Mg and Sc had the right sign, where four were asked. The blank was brought in after that, and Ti, Ta, Sr and three lanthanides were tried, the last with Y standing in for them in the melt. Differences between layers were then 0.32 V off (root mean square), where 0.25 was allowed and predicting no change gives 0.44. Against the blank, ten of the 11 shifts were too negative, and two of the three measured as positive weren't reproduced. The most negative shift was about twice the largest reported for it, and for the four new elements with negative measured shifts, differences were no better than predicting none. So the check supports a large change's direction, and not its size. Most measured doses are unknown, and two values are inferred from abstracts. The other elements, and the gap, thickness and energy, are unchecked.", "properties": {"threshold shift": {"bar": "missed, with differences between layers 0.32 V off, where 0.25 was allowed and predicting no change gives 0.44, and two of three measured positive shifts not reproduced", "least_change_taken_as_resolved": "0.75 V"}}}, "limits": "There is no silicon channel, gate metal or fixed charge, and the layer was put at the interface by hand. The potentials have no explicit long-range electrostatics. PET-MAD's energies favour large dipoles more than r²SCAN's do, so it probably exaggerates differences between layers. The slab's free faces can set its gap. The melt's height is fixed by an assumed volume for each oxide, which the added thickness mostly repeats.", "zero_of_the_shifts": "The blank only adds HfO₂ to HfO₂, which should shift nothing, yet its vacuum step lies 0.26 ± 0.05 V from that of the stack with no layer, for an unknown cause. So the zero of these shifts is unsure by about that much, and those from the blank were mostly more negative than the measured ones.", "cells": 126, "threshold_shift_V": {"mean": -1.077, "standard_error": 0.077}, "added_thickness_angstrom": {"mean": 1.465, "standard_error": 0.024}, "slab_gap_r2SCAN_plus_HSE06_opening_eV": {"mean": 4.896, "standard_error": 0.048}, "energy_per_cation_from_crystalline_oxide_eV": {"mean": -0.984, "standard_error": 0.029}, "single_cells_shifts_V": [-1.28, -2.41, -1.02, -0.58, -1.16, -0.76, -0.76, -2.89, -1.01, -1.45, -1.57, -0.66, -1.45, -1.54, -1.22, -1.13, -1.01, -1.34, -0.36, -1.47, -2.84, -0.48, 0.89, -1.56, -1.2, 0.68, -0.94, -1.36, -1.51, -1.35, -0.24, -0.33, -2.18, -0.72, 0.41, -2.33, -1.54, -0.61, -0.75, -2.18, -0.04, 0.23, -1.38, -0.55, -0.71, -0.03, 0.52, 0.09, -0.32, 0.09, -1.12, -1.32, -0.99, -0.39, -0.73, -2.09, -1.88, -0.86, -1.83, -1.07, -1.43, -0.84, -1.32, -1.83, -1.74, -1.33, -0.37, -0.42, -1.89, -1.21, -0.87, 0.54, 1.03, -0.31, -0.59, -1.62, -1.46, -1.47, -1.92, 0.6, -2.63, -2.43, -1.99, -0.57, -2.96, -1.47, -0.77, -1.55, -1.91, 0.39, -1.11, -0.81, -1.68, -1.17, 0.19, -2.28, -0.13, -2.47, -1.61, -0.97, -2.48, -1.73, -2.86, 0.23, -2.19, 0.06, -1.6, -1.09, -1.85, -2.05, -0.36, -0.23, -1.61, -0.36, -0.85, -1.45, -0.49, 0.19, -0.62, -0.66, -0.17, -1.39, -1.23, -0.86, -1.94, -2.17], "report": "Means over 126 cells, each ± its standard error. Learned potentials melted, quenched and relaxed them, and r²SCAN relaxed their middles further.\nLeft out: 2 because an atom of the melt reached an outer face.\nThreshold shift from the blank: −1.08 ± 0.08 V. Single cells scatter by 0.86 V, with quartiles of −1.61, −1.12 and −0.51 V.\nThat is a dipole of −0.39 ± 0.03 D for each added cation, counted positive where the hafnia's side is positive.\nFrom the stack with no layer, the shift would be −0.80 ± 0.08 V. The check against measurements didn't settle which zero is better.\nFormal ionic charges on the same atoms, with no electronic screening, would give −1.47 ± 0.27 V from the blank.\nIn 4 of the cells, HSE06 at fixed atoms moves the shift by −0.03 ± 0.02 V. That isn't included.\nNo measured shift was compared for Ba.\nNo measured shift was compared for Li.\nBa: effective coordination number 5.5, with Ba–O bonds of 2.72 Å. Of its oxygens, 63% also bind Si and 55% Hf. Its depths have a standard deviation of 1.6 Å.\nLi: effective coordination number 3.0, with Li–O bonds of 1.94 Å. Of its oxygens, 62% also bind Si and 55% Hf. Its depths have a standard deviation of 2.6 Å.\nAgainst the stack with no layer, Si–O–Si bridges change by −1.8 ± 0.2 a cell, and oxygens on just one Si by +3.8 ± 0.4. Against the blank, whose HfO₂ itself opens about two bridges, they change by +0.2 ± 0.2 and −0.2 ± 0.4.\nThickness added to the stack with no layer: +1.46 ± 0.02 Å. The melt was held 1.47 Å taller, by an assumed 20.3 Å³ for each added cation with its oxygen, so this thickness mostly repeats an input.\nGap of the whole slab: 4.90 ± 0.05 eV, against 5.09 in the blank. It is r²SCAN's mean of 3.89 eV, plus the 1.01 eV that HSE06 adds in 4 of the cells.\nIn r²SCAN the highest filled state lies 94% on O, with 35% in the two unmelted outer layers. In r²SCAN the lowest empty state lies 53% on O, 31% on Hf, 12% on Si, with 70% in the two unmelted outer layers. A state's shares are as our DFT code divides it among the atoms, and another division would give other shares.\nEnergy to take in a cation from BaO (space group 225, relaxed in r²SCAN in VASP) and Li₂O (space group 225, relaxed in r²SCAN in VASP): −0.98 ± 0.03 eV. It includes what the fast quench leaves in the glass.\nr²SCAN's root mean square force on the melted atoms was 0.24 eV/Å before it relaxed them. The largest force left in a cell has a median of 0.10 eV/Å, and is at most 1.32.", "run_times": ["melt and quench of 2 cells with the learned potential PET-MAD, 64 runs (157 atoms): 1,957 to 4,808 s each on 4 vCPUs (AMD EPYC, Intel Xeon).", "r²SCAN relaxation in our DFT code, 126 runs (157 atoms): 85 to 944 s each on 16 vCPUs (AMD EPYC, Intel Xeon).", "HSE06 single point in our DFT code, 4 runs (157 atoms): 383 to 562 s each on 16 vCPUs (AMD EPYC)."]}